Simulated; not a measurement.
{"formula": "TiV2Co", "space_group": "Immm", "property": "electric field gradients and quadrupole couplings", "method": {"name": "r²SCAN", "program": "dft", "known_error": "In our tests on 74 crystals, none a known magnet or with a U, 83 quadrupole couplings lay typically 10% from the measured ones, but small ones can be far off, and in four salts with nearly degenerate d orbitals Fe's Mössbauer splittings were mostly 1.6 to 3 times too large."}, "notes": ["The gradients are for atoms at rest. Vzz is the tensor's principal value of largest size. A coupling is the size of eQVzz/h, for the isotope's tabulated quadrupole moment Q (Stone, IAEA, INDC(NDS)-0833, 2021).", "The gradients are those of the magnetic state, whose order, uneven filling of the orbitals or slight distortion can give a site a gradient or an asymmetry that the structure's symmetry forbids. Where it makes a site's atoms differ, the largest is given. An NQR line leaves out the hyperfine field of that order, which would split it.", "The remaining notes are on the crystal's structure and ground state.", "r²SCAN puts the magnetic metals Cr, Fe and Co too low in energy beside many of their compounds, so one that has been made can seem unstable, most of all where that element is among its competing phases.", "r²SCAN can give a metal moments that are too large, or that the real one lacks, and can choose the wrong order."], "caution": "Some of these results are doubtful; see the notes after them.", "structure": {"cell": {"a": 2.979, "b": 4.051, "c": 8.792}, "sites": [["Ti", "2a", 0, 0, 0], ["V", "4j", 0.5, 0, 0.2593], ["Co", "2c", 0.5, 0.5, 0]], "relaxed_in": "r²SCAN", "starting_structure": "a calculated one from the Alexandria database"}, "values": {"sites": {"Ti": {"Vzz_1e21_V_per_m2": -1.09, "asymmetry": 0.45, "isotope": "49Ti", "quadrupole_coupling_size_MHz": 6.49, "highest_NQR_line_MHz": 1.36}, "V": {"Vzz_1e21_V_per_m2": -1.94, "asymmetry": 0.85, "Vzz_axis": "along a", "isotope": "51V", "quadrupole_coupling_size_MHz": 2.44, "highest_NQR_line_MHz": 0.483}, "Co": {"Vzz_1e21_V_per_m2": 3.52, "asymmetry": 0.5, "isotope": "59Co", "quadrupole_coupling_size_MHz": 35.8, "highest_NQR_line_MHz": 7.47}}}, "ground_state": {"method": "r²SCAN", "program": "dft", "energy_above_hull_meV_per_atom": 71, "magnetic_order": "ferromagnetic"}, "notes_on_the_results": {"notes": ["By Löwdin's projections, V's d orbitals hold 4.03 electrons, and dxy + dx²−y² − (dxz + dyz)/2 − dz² is −0.02, with z along the axis of Vzz. These counts move charge from anions to cations, so they compare only between sites with like neighbours, and to about 0.03 electron. A positive imbalance makes Vzz more positive, but uneven p orbitals, which aren't counted, often outweigh it.", "At Ti and Co, a coarser mesh of k-points may change the gradient by up to a quarter, or by 0.04 × 10²¹ V/m² where it is small.", "Where the asymmetry is near 1, Vzz's sign and axis say little."]}, "run_times": {"this_property": ["r²SCAN single point with electric field gradients, 2 runs (4 atoms, spin-polarised): 81 s (8,192 k-points) and 3.7 min (19,773 k-points) on 16 vCPUs (AMD EPYC).", "r²SCAN single point (4 atoms, 4,608 k-points, spin-polarised): 62 s on 16 vCPUs (AMD EPYC).", "Together these used 98 vCPU-minutes."]}}